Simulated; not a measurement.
{"formula": "Rb4AgAuP2", "space_group": "C2/m", "property": "electric field gradients and quadrupole couplings", "method": {"name": "r²SCAN+rVV10", "program": "dft", "known_error": "These runs use's own PAW data, which differ from the ground state's."}, "notes": ["The gradients are for atoms at rest. Vzz is the tensor's principal value of largest size. A coupling is the size of eQVzz/h, for the isotope's tabulated quadrupole moment Q (Stone, IAEA, INDC(NDS)-0833, 2021).", "Spin–orbit coupling is left out, which can move the gradients at and beside Au. In our tests it moved some heavy elements' by next to nothing, and Bi's in Bi₂Se₃ by over half.", "The remaining notes are on the crystal's structure and ground state.", "The gap in r²SCAN+rVV10 is typically 20 to 30% too narrow, by our tests."], "structure": {"cell": {"a": 7.737, "b": 10.207, "c": 6.114, "beta": 90.44}, "sites": [["Rb", "8j", 0.1426, 0.3294, 0.7475], ["Ag", "2a", 0, 0, 0], ["Au", "2c", 0, 0, 0.5], ["P", "4i", 0.2433, 0, 0.7479]], "relaxed_in": "r²SCAN+rVV10", "starting_structure": "a calculated one from the Open Quantum Materials Database"}, "values": {"sites": {"Rb": {"Vzz_1e21_V_per_m2": -3.33, "asymmetry": 0.46, "isotope": "87Rb", "quadrupole_coupling_size_MHz": 10.8, "highest_NQR_line_MHz": 5.56}, "Ag": {"Vzz_1e21_V_per_m2": -23.0, "asymmetry": 0.16}, "Au": {"Vzz_1e21_V_per_m2": -58.2, "asymmetry": 0.09, "Vzz_axis": "towards a neighbouring P", "isotope": "197Au", "quadrupole_coupling_size_MHz": 770, "highest_NQR_line_MHz": 386}, "P": {"Vzz_1e21_V_per_m2": -3.18, "asymmetry": 0.44}}}, "ground_state": {"method": "r²SCAN+rVV10", "program": "dft", "energy_above_hull_meV_per_atom": 0, "magnetic_order": "none"}, "notes_on_the_results": {"notes": ["By Löwdin's projections in the DFT code, Au's d orbitals hold 9.72 electrons, and dxy + dx²−y² − (dxz + dyz)/2 − dz² is +0.21, with z along the axis of Vzz. These counts move charge from anions to cations, so they compare only between sites with like neighbours, and to about 0.03 electron. A positive imbalance makes Vzz more positive, but uneven p orbitals, which aren't counted, often outweigh it.", "The gradient at Au is less sure than the known error says. Those of linear gold(I) were 11 to 38% too small, and those of square-planar gold(III) up to 1.9 mm/s off, most of all where the measured one is near zero."]}, "run_times": {"this_property": ["r²SCAN+rVV10 single point with electric field gradients (8 atoms, 150 k-points): 55 s on 4 vCPUs (Intel Xeon).", "r²SCAN+rVV10 single point (8 atoms, 150 k-points): 37 s on 4 vCPUs (Intel Xeon).", "Together these used 6.1 vCPU-minutes."]}}